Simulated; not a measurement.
{"material": "amorphous In₆₀Sn₁₄W₁₄Ga₁₂ oxide", "family": "amorphous oxide semiconductors", "design": {"base": "In", "second": "Ga", "second_percent": 12, "third": "W", "third_percent": 14, "fourth": "Sn", "fourth_percent": 14}, "nominal_atomic_percent": {"Ga": 4.32, "In": 21.58, "O": 64.03, "Sn": 5.04, "W": 5.04}, "method": "One cell of this glass, which learned potentials quenched from the melt and DFT then relaxed. One cell's values scatter about the glass's. Springs kept the hot anions from pairing. So fast a quench leaves more disorder than a real glass has, and the composition may really crystallise or unmix. VASP then calculated the cells in r²SCAN+rVV10 at one k-point, without spin. A cell counts as relaxed if no force is over 0.15 eV/Å. A learned potential proposes how the ions follow a strain or a field, and directions in which it slides are pinned. That can leave one cell's modulus a fifth too high. The moduli are Voigt's averages, an upper bound. Neighbours are counted within 1.32 times the cation's usual distance to its three nearest anions, and their means are over the cations. The mean bond length averages each kind of bond's median. The formation energy is from the elements' crystals and molecules, whose runs had their own cutoff and k-meshes, with no correction. The electrons' responses are plain r²SCAN's. ε∞ is from our DFT code, by perturbation theory on a 3×3×3 mesh, with the cells as VASP had relaxed them. The ions' part of κ is VASP's, with Born charges from a finite field at one k-point. The spectrum is VASP's, of independent electrons on a 3×3×3 mesh, with the empty bands raised by HSE06's shift. Tauc's line is fitted where α is 30,000 to 200,000 per cm, and no gap is given where it ends well below the cells' lowest transitions. The index is at 633 nm, from our DFT code's ε∞, with that spectrum's dispersion.", "check_against_measurements": {"summary": "Against measurements on dense films and bulk glasses of oxides and oxynitrides, this method's mean error, and its root-mean-square error in a change, were: density 1% low and 5% (45 cases); Young's modulus 18% low and 21% (29 cases); index 1% high and 3% (34 cases); dielectric constant κ 3% low and 37% (76 cases); Tauc gap 13% low and 23% (31 cases, and 1 with no value). Over amorphous materials of all sorts, they were 1% high and 2% for 50 bond lengths, and 1% high and 13% for 53 coordination numbers. No formation energy or thermal conductivity was compared. Those cases had ε∞ from VASP's finite field at one k-point, so the index and κ with our DFT code's ε∞ haven't been compared with measurements.", "properties": {"density": {"bar": "met", "least_change_taken_as_resolved": "12%"}, "Young's modulus": {"bar": "missed, with an error in a change of 21% (23% among films), against a bar of 11% and 64% for predicting no change", "least_change_taken_as_resolved": "26%"}, "refractive index": {"bar": "missed, with an error in a change of 4.1% among films, against a bar of 3.5% and 19% for predicting no change", "least_change_taken_as_resolved": "7%"}, "dielectric constant κ": {"bar": "missed, with an error in a change of 37% (45% among films), against a bar of 15% and 90% for predicting no change", "least_change_taken_as_resolved": "57%"}, "mean bond length": {"bar": "missed, with an error in a change of 2.7% among films, against a bar of 2% and 22% for predicting no change", "least_change_taken_as_resolved": "4%"}, "mean coordination number": {"bar": "missed, with an error in a change of 13% (15% among films), against a bar of 10% and 69% for predicting no change", "least_change_taken_as_resolved": "17%"}}}, "atoms_in_the_cell": {"Ga": 5, "In": 21, "O": 64, "Sn": 5, "W": 5}, "density_g_per_cm3": 6.823, "youngs_modulus_gpa": 111.274, "mean_coordination": 5.528, "mean_bond_length_angstrom": 2.077, "formation_energy_ev_per_atom": -1.89, "static_dielectric_constant": 15.891, "refractive_index": 2.147, "tauc_gap_ev": 2.94, "bulk_modulus_gpa": 102.108, "shear_modulus_gpa": 42.201, "electronic_dielectric_constant": 4.379, "hse06_gap_between_levels_at_gamma_ev": 2.698, "failures": [], "structure_from_the_learned_potential": {"cubic_cell_side_angstrom": 10.906, "positions_angstrom": {"Ga": [[6.737, 1.066, 8.777], [6.411, 2.061, 5.578], [7.609, 5.536, 6.338], [1.363, 7.425, 6.224], [4.469, 7.684, 2.698]], "In": [[3.595, 10.505, 8.123], [0.06, 4.336, 5.751], [1.968, 0.396, 0.843], [6.874, 8.708, 8.086], [3.368, 7.009, 8.71], [10.051, 0.218, 9.716], [9.519, 6.349, 8.619], [9.46, 3.137, 8.502], [3.974, 5.532, 5.587], [8.039, 4.454, 0.196], [2.027, 2.591, 8.719], [8.247, 8.112, 0.445], [7.953, 1.114, 1.235], [5.481, 9.834, 0.278], [7.81, 9.947, 3.812], [4.239, 2.103, 10.806], [10.362, 9.601, 1.821], [0.772, 8.534, 9.33], [10.891, 1.433, 3.604], [5.642, 4.01, 8.276], [4.959, 0.597, 3.199]], "O": [[8.524, 9.718, 7.144], [6.572, 10.611, 2.05], [7.53, 3.521, 5.276], [10.182, 0.476, 5.57], [0.131, 2.044, 9.728], [7.44, 6.385, 10.552], [9.42, 8.749, 4.885], [1.339, 2.665, 4.747], [4.261, 10.128, 6.087], [3.304, 3.612, 6.295], [7.481, 3.783, 9.199], [0.332, 6.254, 4.931], [10.835, 7.664, 7.439], [0.491, 3.295, 7.449], [6.254, 2.129, 7.348], [0.742, 4.906, 1.704], [4.518, 8.167, 10.14], [5.021, 7.744, 7.162], [9.181, 2.765, 0.697], [9.842, 7.83, 10.046], [8.571, 1.2, 8.663], [5.817, 4.593, 0.808], [2.661, 8.056, 2.382], [2.452, 8.785, 8.109], [3.429, 4.695, 3.681], [0.075, 10.276, 8.03], [8.99, 10.384, 0.404], [0.65, 9.95, 0.019], [2.557, 1.136, 6.954], [2.28, 3.289, 10.725], [1.074, 10.44, 2.817], [5.032, 6.958, 4.335], [5.835, 7.871, 1.502], [7.463, 2.661, 2.675], [5.813, 5.09, 6.508], [1.817, 6.95, 10.321], [10.034, 4.694, 9.958], [0.921, 9.227, 5.525], [3.868, 5.956, 1.501], [3.994, 0.172, 1.25], [2.81, 0.67, 9.761], [4.431, 9.4, 3.636], [5.666, 10.475, 8.397], [6.236, 1.233, 10.605], [2.954, 7.932, 5.203], [6.664, 0.614, 4.547], [4.156, 2.736, 8.859], [2.913, 0.579, 4.211], [2.468, 6.092, 6.98], [8.583, 8.354, 2.497], [9.285, 0.299, 2.91], [4.691, 2.217, 4.733], [8.61, 5.226, 2.247], [8.345, 5.831, 4.626], [4.447, 2.632, 2.015], [9.871, 3.407, 4.012], [4.674, 5.559, 9.332], [7.774, 6.919, 7.59], [0.768, 1.873, 1.705], [0.085, 7.576, 2.261], [9.236, 4.786, 7.056], [7.092, 9.161, 10.065], [6.657, 8.878, 5.255], [6.1, 4.662, 3.431]], "Sn": [[9.702, 7.06, 3.753], [5.439, 6.5, 0.006], [0.311, 3.411, 0.434], [2.334, 9.466, 4.006], [1.68, 6.576, 1.358]], "W": [[10.153, 9.82, 6.4], [2.924, 2.067, 5.465], [8.18, 4.004, 3.565], [4.934, 8.561, 5.546], [4.695, 4.382, 2.421]]}}, "structure_relaxed_by_dft": {"cubic_cell_side_angstrom": 10.883, "positions_angstrom": {"Ga": [[6.726, 1.064, 8.759], [6.399, 2.064, 5.563], [7.587, 5.509, 6.319], [1.353, 7.416, 6.21], [4.479, 7.661, 2.689]], "In": [[3.569, 10.474, 8.112], [0.086, 4.335, 5.737], [1.963, 0.39, 0.851], [6.846, 8.694, 8.049], [3.354, 6.987, 8.687], [10.035, 0.217, 9.698], [9.48, 6.338, 8.599], [9.448, 3.133, 8.482], [3.952, 5.517, 5.564], [8.036, 4.447, 0.198], [2.025, 2.582, 8.7], [8.212, 8.094, 0.45], [7.937, 1.112, 1.232], [5.461, 9.82, 0.266], [7.802, 9.923, 3.81], [4.237, 2.103, 10.789], [10.343, 9.582, 1.816], [0.758, 8.513, 9.31], [10.859, 1.44, 3.601], [5.628, 4.001, 8.254], [4.963, 0.606, 3.185]], "O": [[8.497, 9.708, 7.128], [6.562, 10.581, 2.042], [7.531, 3.526, 5.283], [10.166, 0.477, 5.551], [0.14, 2.04, 9.719], [7.423, 6.363, 10.51], [9.416, 8.714, 4.877], [1.337, 2.673, 4.73], [4.231, 10.114, 6.08], [3.305, 3.605, 6.308], [7.473, 3.768, 9.182], [0.325, 6.251, 4.912], [10.778, 7.672, 7.406], [0.495, 3.281, 7.434], [6.238, 2.13, 7.335], [0.749, 4.899, 1.718], [4.476, 8.154, 10.134], [4.991, 7.719, 7.153], [9.174, 2.759, 0.711], [9.82, 7.8, 10.041], [8.562, 1.197, 8.637], [5.794, 4.571, 0.804], [2.663, 8.053, 2.384], [2.43, 8.749, 8.074], [3.398, 4.687, 3.663], [0.083, 10.251, 8.018], [8.962, 10.353, 0.396], [0.657, 9.919, 0.019], [2.529, 1.13, 6.948], [2.289, 3.306, 10.71], [1.073, 10.425, 2.81], [5.049, 6.933, 4.329], [5.857, 7.851, 1.49], [7.434, 2.651, 2.667], [5.784, 5.075, 6.485], [1.808, 6.923, 10.293], [10.026, 4.687, 9.943], [0.945, 9.226, 5.516], [3.867, 5.957, 1.501], [3.983, 0.152, 1.256], [2.805, 0.667, 9.751], [4.437, 9.384, 3.636], [5.639, 10.451, 8.388], [6.228, 1.232, 10.589], [2.96, 7.891, 5.183], [6.669, 0.607, 4.548], [4.147, 2.726, 8.841], [2.92, 0.585, 4.204], [2.431, 6.055, 6.969], [8.555, 8.333, 2.498], [9.264, 0.299, 2.898], [4.687, 2.227, 4.719], [8.621, 5.235, 2.244], [8.304, 5.829, 4.603], [4.462, 2.607, 2.012], [9.841, 3.402, 4.003], [4.67, 5.549, 9.302], [7.744, 6.904, 7.565], [0.78, 1.879, 1.712], [0.094, 7.564, 2.257], [9.234, 4.784, 7.035], [7.064, 9.128, 10.032], [6.644, 8.865, 5.261], [6.092, 4.666, 3.422]], "Sn": [[9.671, 7.031, 3.723], [5.428, 6.488, 0.0], [0.319, 3.408, 0.441], [2.335, 9.455, 3.999], [1.685, 6.568, 1.359]], "W": [[10.133, 9.792, 6.388], [2.916, 2.064, 5.458], [8.147, 4.004, 3.558], [4.912, 8.543, 5.531], [4.682, 4.368, 2.412]]}}, "run_times": ["r²SCAN response to a field in our DFT code, 4 runs (100 atoms): 29 to 33 s each on one H100."]}